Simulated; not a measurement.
{"formula": "Ti2FePd", "space_group": "P4/mmm", "property": "magnetic ground state among collinear orders", "method": {"name": "r²SCAN", "program": "dft", "known_error": "On metals of V to Ni other than oxides and halides in our tests, it told rightly whether a magnet has a net moment or is an antiferromagnet in 82 of 96, made strong magnets' net moments 14% too large on average, and gave moments to 13 of 22 that have no magnetic order. Its competing phases and elements may have used any of our builds. Put on one zero, their energies agreed within 0.13 meV per atom in nine of ten, but about one magnetic run in fifty ended in another state."}, "notes": ["The moments are spins alone, and a site's is that within a sphere whose radius is about 0.4 of its atom's shortest bond.", "Plain r²SCAN's moments in the antiferromagnetic metals that we tested were about right where the measured ones are large, but 1 to 2 μB too high where those are about 2 μB or less. Plain r²SCAN also gives moments, small or large, to many metals that have no magnetic order."], "caution": "Some of these results are doubtful; see the notes after them.", "structure": {"cell": {"a": 3.027, "c": 6.366}, "sites": [["Ti", "2g", 0, 0, 0.2278], ["Fe", "1c", 0.5, 0.5, 0], ["Pd", "1d", 0.5, 0.5, 0.5]], "relaxed_in": "r²SCAN", "starting_structure": "a calculated one from the Alexandria database"}, "values": {"magnetic_order": "antiferromagnetic", "kind_of_order_is_decided_in_this_method": true, "net_moment_μB_per_formula_unit": 0.0, "site_moments_μB": {"Ti": [0.56, -0.56], "Fe": [1.94, -1.94]}, "list_of_orders": [{"order": "parallel spins on Fe with Ti opposed", "energy_meV_per_magnetic_atom": 0}, {"order": "the ground state's order (spins opposed in none of the Fe–Fe pairs at 3.07 Å, none at 4.34 Å and all at 6.19 Å)", "energy_meV_per_magnetic_atom": 1.2}, {"order": "spins opposed in 1/4 of the Fe–Fe pairs at 3.07 Å, half at 4.34 Å and none at 6.19 Å", "energy_meV_per_magnetic_atom": 96}, {"order": "spins opposed in half of the Fe–Fe pairs at 3.07 Å, half at 4.34 Å and none at 6.19 Å", "energy_meV_per_magnetic_atom": 164}, {"order": "spins opposed in all of the Fe–Fe pairs at 3.07 Å, none at 4.34 Å and none at 6.19 Å (1.5 μB on Fe)", "energy_meV_per_magnetic_atom": 258}]}, "ground_state": {"method": "r²SCAN", "program": "dft", "energy_above_hull_meV_per_atom": 0}, "notes_on_the_results": {"notes": ["By their coarse meshes of k-points, the list's energies can be several meV off.", "Spins are parallel out to 6.05 Å, and opposed in all of the Fe–Fe pairs at 6.37 Å and in none at 6.77 Å. The spins form alternating (001) layers, 6.4 Å apart.", "This is the lowest state found from 18 collinear starts. The list's distances and energies, per Fe, are from rougher runs with fewer k-points, on the structure relaxed from parallel spins. With the two compared states relaxed and with the full k-points, this state lies 17.5 meV per Fe below the state whose large Fe spins are parallel. The list leaves out further states, from +176 up.", "This order ends lower than in the list, after a relaxation that strains the crystal by up to 2.7%."]}}